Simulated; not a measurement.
{"formula": "YbGa4Ge2", "space_group": "I4cm", "property": "Bader charges", "method": {"name": "r²SCAN, with Bader's analysis of the density", "program": "our DFT code", "known_error": "In our tests on over 100 crystals, our DFT code's and VASP's mean charges of an element differed by 0.01 e in the median, and by about 0.3 e at most, in perchlorates, where our DFT code's match a calculation with all the electrons."}, "notes": ["Sites are numbered by element in the order of the structure's list, and are given only where an element's atoms differ by 0.05 e or more.", "A Bader charge is not an oxidation state: in a salt it's usually smaller, and in an alloy it also counts how the atoms share the space.", "Our own script averages the atoms' charges, and gives any maximum of the density on a bond between two like atoms of a non-metal or metalloid to those atoms.", "Electrons between the atoms, as in an electride, count as an atom's unless the density has a maximum there.", "The values leave out spin–orbit coupling.", "The remaining notes are on the crystal's structure and ground state.", "r²SCAN binds trivalent Yb too weakly, by about 0.6 eV for each Yb atom beyond its usual error, and divalent YbCl₂ by 0.4, in our tests against measurement. It also puts Yb's filled 4f levels too high, which narrows the gap of a compound of divalent Yb or closes it."], "caution": "The crystal's structure or ground state is in some doubt; see the notes after the results.", "values": {"mean_charges_e": {"Yb": 1.36, "Ga": -0.16, "Ge": -0.36}, "charges_of_unlike_sites_e": {"Ga1": -0.45, "Ga2": -0.13, "Ga3": -0.03}, "mean_basin_volumes_Å3": {"Yb": 16.9, "Ga": 19.6, "Ge": 21.4}}, "structure": {"cell": {"a": 6.067, "c": 15.02}, "sites": [["Yb", "4b", 0.5, 0, 0], ["Ga", "4a", 0, 0, 0.0808], ["Ga", "4a", 0, 0, 0.413], ["Ga", "8c", 0.3287, 0.8287, 0.1673], ["Ge", "8c", 0.1584, 0.6584, 0.8304]], "relaxed_in": "r²SCAN", "starting_structure": "a calculated one from the Materials Project"}, "ground_state": {"method": "r²SCAN", "program": "our DFT code", "energy_above_hull_meV_per_atom": 91, "magnetic_order": "none"}, "notes_on_the_results": {"notes": ["The remaining notes are on the crystal's structure and ground state.", "The crystal's relaxation moved far from the starting structure."]}, "run_times": {"this_property": ["Our DFT code, r²SCAN single point with Bader charges (14 atoms, 392 k-points): 1.8 min on 4 vCPUs (AMD EPYC)."]}}